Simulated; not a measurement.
{"formula": "YCoAs2", "space_group": "P4/nmm", "property": "magnetic ground state among collinear orders", "method": {"name": "r²SCAN", "program": "dft", "known_error": "On metals of V to Ni other than oxides and halides in our tests, it told rightly whether a magnet has a net moment or is an antiferromagnet in 82 of 96, made strong magnets' net moments 14% too large on average, and gave moments to 13 of 22 that have no magnetic order. Its competing phases and elements may have used any of our builds. Put on one zero, their energies agreed within 0.13 meV per atom in nine of ten, but about one magnetic run in fifty ended in another state."}, "notes": ["The moments are spins alone, and a site's is that within a sphere whose radius is about 0.4 of its atom's shortest bond.", "r²SCAN puts the magnetic metals Cr, Fe and Co too low in energy beside many of their compounds, so one that has been made can seem unstable, most of all where that element is among its competing phases.", "Plain r²SCAN's moments in the antiferromagnetic metals that we tested were about right where the measured ones are large, but 1 to 2 μB too high where those are about 2 μB or less. Plain r²SCAN also gives moments, small or large, to many metals that have no magnetic order."], "caution": "Some of these results are doubtful; see the notes after them.", "structure": {"origin_choice": 2, "cell": {"a": 3.935, "c": 9.383}, "sites": [["Y", "2c", 0.25, 0.25, 0.26], ["Co", "2a", 0.75, 0.25, 0], ["As", "2b", 0.75, 0.25, 0.5], ["As", "2c", 0.25, 0.25, 0.8671]], "relaxed_in": "r²SCAN", "starting_structure": "a calculated one from the Alexandria database"}, "values": {"magnetic_order": "antiferromagnetic", "kind_of_order_is_decided_in_this_method": false, "net_moment_μB_per_formula_unit": 0.0, "site_moments_μB": {"Co": [0.79, -0.79]}, "list_of_orders": [{"order": "the ground state's order (spins opposed in none of the Co–Co pairs at 2.78 Å and all at 9.38 Å)", "energy_meV_per_magnetic_atom": -4.8}, {"order": "spins opposed in none of the Co–Co pairs at 2.78 Å and half at 9.38 Å", "energy_meV_per_magnetic_atom": -2.5}, {"order": "parallel spins", "energy_meV_per_magnetic_atom": 0}, {"order": "spins opposed in 1/4 of the Co–Co pairs at 2.78 Å and all at 9.38 Å (1.0 μB on Co)", "energy_meV_per_magnetic_atom": 9.5}, {"order": "spins opposed in all of the Co–Co pairs at 2.78 Å and none at 9.38 Å", "energy_meV_per_magnetic_atom": 126}]}, "ground_state": {"method": "r²SCAN", "program": "dft", "energy_above_hull_meV_per_atom": 130}, "notes_on_the_results": {"notes": ["By their coarse meshes of k-points, the list's energies can be several meV off.", "The magnetic order is undecided, since the lowest states are too close to rank with confidence. One of them has a net moment of 0.7 μB per formula unit, and the values are for another. Spins are parallel out to 8.80 Å, and opposed in all of the Co–Co pairs at 9.38 Å and in all at 9.79 Å. The spins form alternating (001) layers, 9.4 Å apart.", "This is the lowest state found from 13 collinear starts. The list's distances and energies, per Co, are from rougher runs with fewer k-points, on the structure relaxed from parallel spins. With the full k-points, and relaxed only where that promised a gain, this state lies 2.9 meV per Co below parallel spins. Relaxing this order promised next to no gain, so its structure is the one to which the parallel start relaxed. The list leaves out further states, from +11.9 up."]}}